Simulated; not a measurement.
{"property": "capture of carriers at a defect's level", "host": "α-Al₂O₃", "formula": "Al2O3", "space_group": "R-3c", "defect": "C on a site of O next to Hf on a site of Al", "symbol": "C_O–Hf_Al", "level": "(0/-1)", "series": ["Capture at the levels of C_O–Hf_Al in α-Al₂O₃", "Capture at the (0/-1) level of C_O in α-Al₂O₃, alone and with a neighbouring defect", "Capture at the (0/-1) level of Hf_Al in α-Al₂O₃, alone and with a neighbouring defect"], "method": "Every value is calculated by DFT, and not measured, in our plane-wave PAW DFT code. Each is under its method's name: the screened hybrid HSE06; DD-r²SCAN, which is r²SCAN with a share of 1/ε∞ = 0.322 of unscreened exact exchange; the middle-range hybrid HISS; or plain r²SCAN, whose gap is too narrow. The cell has 190 sites, on r²SCAN's lattice, with one mean-value k-point and smooth cutoffs centred on 510 eV (HSE06 and HISS) and 540 eV (DD-r²SCAN and r²SCAN). Each charge's start came from a search of many sites, shapes and spins in r²SCAN and HSE06, on an earlier build. HSE06 relaxed those starts. To find two states that a downhill path joins, one charge's structure is then given the other charge and relaxed. Each method relaxed both states at those spins, and followed each along the line through the minima, with closed shells kept unpolarised. Lower electronic states were searched for at both minima's structures, and not at the other points. The points take a looser SCF tolerance than the default, which moved a test's energy by under 0.2 meV. Where the carrier leaves its orbital on the defect, the difference of the two curves is extended as a straight line. Levels have Kumagai and Oba's correction (Phys. Rev. B 89, 195205), and count from that method's own band edges. The ions beyond the cell are added, as a second vibration that a point charge displaces, to the relaxation energies, Huang–Rhys factors, light, barriers and cross-sections. Cross-sections follow Alkauskas, Yan and Van de Walle (Phys. Rev. B 90, 075202), on each method's anharmonic curves. All take HSE06's electron–phonon coupling with the bands within 26 meV of the edge, uncorrected for the cell's charge, and a point charge's Sommerfeld factor at HSE06's harmonic mean mass. That analysis is by our own code. There is no spin–orbit coupling, dispersion term, vibrational entropy or narrowing of the gap by vibrations.", "lab_check": {"result": "This kind missed most of the marks that were set before it was compared with measurements. Only its levels passed. The figures are HSE06's, mostly for Si, Ge and GaN, and no gate oxide or silicon nitride was checked.", "levels": "Passed in HSE06 and DD-r²SCAN, and missed in the other two. 55 of 57 were found, and missed by 0.13 eV on average (10% of the gap), and by up to 0.67. DD-r²SCAN's missed by 0.13, HISS's by 0.18 and r²SCAN's by 0.28. Differences within a host missed by 0.14 eV, which is 90% of their mean size, though those over 0.2 eV had the right sign in 93% of pairs. The only three in oxides (Ga₂O₃ and ZnO) were all about 0.4 eV too shallow (34 to 71% of their depth). HSE06's gaps of GaN and AlN are 8% too narrow, and the other hybrids' 5 to 16% too wide. Oxides' gaps may be further off.", "relaxation_energies": "Missed. 20 were too large by 0.17 eV on average (53% of the measured mean), as an offset and not a factor, and the other hybrids' were larger still. In GaN about 0.07 eV of that comes from how the measured ones are defined. Changes within a host were good to 28%, and those over 0.1 eV had the right sign in 96% of pairs. Ten phonon energies were 37% too low, largely as they leave out the ions beyond the cell.", "light": "Missed. All 16 energies were too low, by 0.45 eV on average (17%; DD-r²SCAN's missed by 12% and HISS's by 11%) and by up to 1.3 in ZnO, though changes over 0.2 eV within a host all had the right sign. Ten widths in GaN were within 11% on average, but their order was unreliable.", "cross_sections": "Missed badly. 30 of 44 got a value. The 16 that release under three times their relaxation energy were off by a median factor of 10, and by up to 10⁵. The other 14 were off by a median factor of about 6,000, and by up to 10¹⁰ or more, nearly all too low, as were all 7 at attractive centres.", "barriers": "Missed. The cross-sections' own had a value for only 11, which missed by 0.02 eV on average, or as much as their size. Of the 16 classical barriers on the curves, 8 were under 0.1 eV, and the rest were 0.12 to 2.3 eV. So a high barrier or a small cross-section here doesn't show that the real capture is slow."}, "known_error": "A random sample, of 69 levels of 25 defects, was repeated in HSE06 in a cell about twice as large, at one k-point. In gaps over 2 eV the levels moved by 0.3% of the gap on average, the relaxation energies by 1.5% of their mean and the barriers by 5% of theirs. In narrower gaps those were 1.3%, 7% and 27%, the last mostly in a few cases. Cross-sections typically moved under twofold, but at worst by over 10⁵ (in Ge). By the later, fuller set of those repeats, about one in nine distances between the minima, and one in seven Huang–Rhys factors, moved by 10% or more. Searching 26 crossings in all coordinates changed their barriers by about 20% of their mean, and lowered 5 by over 0.1 eV. In a small cell, VASP's HSE06 repeated 172 sums of the two relaxation energies to 0.3% of their mean in the wider gaps, and to 0.5% in the narrower. In one more it ended in another electronic state, and was 55% higher. A barrier that rests on an extended curve is rough. Searching 61 defects again, with three times the random moves, found a lower state at 7 of their 183 stable charges (4%).", "definitions": "Q is the mass-weighted distance along the straight line from the higher charge's minimum (x = 0) to the lower's (x = 1). A charge's relaxation energy is its energy at the other's structure above its own minimum. Its phonon energy is from the cell's curvature along Q about that minimum, and its Huang–Rhys factor counts the phonons in its relaxation. A barrier on the curves is the least classical energy at which the two states meet, with the carrier at its band's edge. Tunnelling or a crossing off the line can make a real activation energy far lower, and a repulsive centre's field adds to it. Marcus's is (released − λ)²/4λ, for the mean relaxation energy λ, where the two are within twofold. A capture is inverted if it releases more than the final charge's relaxation energy. Light's energies are vertical ones, between the level and that band's edge. They're given where they lie in the gap and both charges keep the carrier on the defect, and don't show that it glows. A width is at half height, for a Gaussian. It takes one vibration along the line for all those in the cell, and so is narrower than they would give wherever soft and stiff ones both take part. A cross-section is for direct capture by many phonons alone, into one final structure, and is the coefficient over √(3kT/m), with the density-of-states mass. It leaves out capture through excited or hydrogen-like states, other vibrations, Auger capture and light, so a real one can be far larger. The carrier is taken to be in its band, though many oxides trap holes by themselves. A host's atom between the sites, with an empty site beside it, has sometimes just swung aside by about 1 Å, with its bonds whole. A small v is a vacancy.", "band_gap_eV": {"HSE06": 8.11, "DD-r²SCAN": 10.15, "HISS": 9.45, "r²SCAN": 7.15}, "level_above_valence_band_eV": {"HSE06": 4.58, "DD-r²SCAN": 5.77, "HISS": 5.31, "r²SCAN": 3.86}, "distance_between_the_minima_u½Å": {"HSE06": 1.24, "DD-r²SCAN": 1.31, "HISS": 1.32, "r²SCAN": 1.22}, "longest_move_of_an_atom_Å": {"HSE06": 0.1, "DD-r²SCAN": 0.1, "HISS": 0.1, "r²SCAN": 0.09}, "part_of_each_relaxation_energy_from_ions_beyond_the_cell_eV": 0.39, "states": [{"charge": 0, "net_spin_μB": 1, "structure_in_HSE06": "One Hf lies on a 6-fold site of Al, with 5 O at 1.99 to 2.16 Å and 1 C at 2.06 Å. One C lies on a 4-fold site of O, with 3 Al at 1.91 to 2.01 Å and 1 Hf at 2.06 Å. Those two atoms are 2.06 Å apart.", "relaxation_energy_eV": {"HSE06": 1.16, "DD-r²SCAN": 1.22, "HISS": 1.23, "r²SCAN": 1.13}, "phonon_energy_meV": {"HSE06": 65, "DD-r²SCAN": 64, "HISS": 64, "r²SCAN": 65}, "Huang_Rhys_factor": {"HSE06": 15.0, "DD-r²SCAN": 17.0, "HISS": 17.0, "r²SCAN": 15.0}}, {"charge": -1, "net_spin_μB": 0, "structure_in_HSE06": "One Hf lies on a 6-fold site of Al, with 1 C at 1.97 Å and 5 O at 1.99 to 2.18 Å. One C lies on a 4-fold site of O, with 3 Al at 1.86 to 1.94 Å and 1 Hf at 1.97 Å. Those two atoms are 1.97 Å apart.", "relaxation_energy_eV": {"HSE06": 1.17, "DD-r²SCAN": 1.23, "HISS": 1.24, "r²SCAN": 1.15}, "phonon_energy_meV": {"HSE06": 65, "DD-r²SCAN": 64, "HISS": 64, "r²SCAN": 65}, "Huang_Rhys_factor": {"HSE06": 16.0, "DD-r²SCAN": 17.0, "HISS": 17.0, "r²SCAN": 15.0}}], "electron_capture": {"reaction": "C_O–Hf_Al(0) + e⁻ → C_O–Hf_Al(-1)", "centre": "neutral", "energy_released_eV": {"HSE06": 3.54, "DD-r²SCAN": 4.38, "HISS": 4.14, "r²SCAN": 3.29}, "Marcus's_barrier_eV": {"HSE06": 1.21, "DD-r²SCAN": 2.02, "HISS": 1.7, "r²SCAN": 1.02}, "emitted_light_eV": {"HSE06": 2.37, "DD-r²SCAN": 3.14, "HISS": 2.9, "r²SCAN": 2.14}, "its_width_at_0_K_eV": {"HSE06": 0.72, "DD-r²SCAN": 0.73, "HISS": 0.73, "r²SCAN": 0.71}, "absorbed_light_that_frees_the_carrier_eV": {"HSE06": 4.7, "DD-r²SCAN": 5.6, "HISS": 5.37, "r²SCAN": 4.42}, "doubts_on_the_cross_section": "In HSE06 the capture releases over three times its relaxation energy, where one vibration gives far too little, and other routes usually take over.", "direct_multiphonon_cross_section_at_300_K_cm²": {"HSE06": 1.6e-24, "DD-r²SCAN": "under 1e-24", "HISS": "under 1e-24", "r²SCAN": 2.2e-23}, "in_HSE06": {"coupling_eV_per_u½Å": 0.0063, "coupling_taken_at": "C_O–Hf_Al(-1)", "Sommerfeld_factor_at_300_K": 1.0, "coefficient_at_300_K_cm³_per_s": 3.1e-17, "cross_section_cm²": {"150 K": "under 1e-24", "450 K": 6.5e-24}, "its_activation_energy_near_300_K_eV": 0.06}}, "hole_capture": {"reaction": "C_O–Hf_Al(-1) + h⁺ → C_O–Hf_Al(0)", "centre": "attractive", "energy_released_eV": {"HSE06": 4.58, "DD-r²SCAN": 5.77, "HISS": 5.31, "r²SCAN": 3.86}, "barrier_on_the_curves_eV": {"HSE06": "over 2.5", "DD-r²SCAN": "over 2.5", "HISS": "over 2.5"}, "Marcus's_barrier_eV": {"HSE06": 2.49, "DD-r²SCAN": "over 2.5", "HISS": "over 2.5", "r²SCAN": 1.62}, "emitted_light_eV": {"HSE06": 3.41, "DD-r²SCAN": 4.55, "HISS": 4.08, "r²SCAN": 2.73}, "its_width_at_0_K_eV": {"HSE06": 0.71, "DD-r²SCAN": 0.72, "HISS": 0.73, "r²SCAN": 0.7}, "absorbed_light_that_frees_the_carrier_eV": {"HSE06": 5.75, "DD-r²SCAN": 7.0, "HISS": 6.55, "r²SCAN": 5.01}, "doubts_on_the_cross_section": "In HSE06 the capture releases over three times its relaxation energy, where one vibration gives far too little, and other routes usually take over. An attractive centre often captures much faster through its hydrogen-like states.", "direct_multiphonon_cross_section_at_300_K_cm²": {"HSE06": "under 1e-24", "DD-r²SCAN": "under 1e-24", "HISS": "under 1e-24", "r²SCAN": "under 1e-24"}, "in_HSE06": {"coupling_eV_per_u½Å": 0.0035, "coupling_taken_at": "C_O–Hf_Al(0)", "Sommerfeld_factor_at_300_K": 15.0}}, "agreement_between_methods": {"the_level_lies": {"in the gap's upper half": "HSE06, DD-r²SCAN, HISS and r²SCAN"}, "the_lower_barrier_on_the_curves_is": {"the electron's": "HSE06, DD-r²SCAN, HISS and r²SCAN"}, "the_electron's_capture_is": {"inverted": "HSE06, DD-r²SCAN, HISS and r²SCAN"}, "the_hole's_capture_is": {"inverted": "HSE06, DD-r²SCAN, HISS and r²SCAN"}, "range_of_λ_among_the_hybrids_as_percent_of_its_mean": 6}, "atoms_in_HSE06": {"orbital_that_takes_the_carrier": "By Löwdin's projections at x = 0.5 and one k-point, which can make like atoms differ, it has 63% on C1 (mostly p) and 14% on Hf1 (mostly d), and 0% on the half of the atoms that is furthest from the defect.", "bonds_and_near_distances_that_change_most_Å_from_0_to_-1": ["O3–Hf1 2.062 → 2.155", "Hf1–C1 2.058 → 1.971", "Al2–O6 2.009 → 2.083", "Al2–O7 1.910 → 1.983", "Al3–O5 2.045 → 2.114", "Al3–C1 2.006 → 1.941"], "columns": "atom | place at x = 0, in Å from the defect's middle | move to x = 1, in Å | moments at x = 0 and 1, in μB | Bader charges likewise", "nearest_atoms": ["Hf1 | -0.36 -0.64 0.72 | 0.03 0.04 -0.01 | 0.12 0.00 | 2.58 2.48", "Al1 | 2.11 0.67 -1.48 | -0.05 -0.01 0.05 | 0.04 0.00 | 2.55 2.54", "Al2 | -0.35 2.16 0.24 | 0.01 -0.04 -0.09 | 0.04 0.00 | 2.55 2.54", "O1 | -1.18 0.90 1.68 | -0.02 0.01 0.01 | 0.00 0.00 | -1.61 -1.62", "Al3 | -0.27 -0.75 -2.03 | 0.01 0.07 0.02 | 0.04 0.00 | 2.56 2.55", "O2 | 1.46 -0.84 1.59 | 0.02 -0.03 0.04 | 0.01 0.00 | -1.62 -1.64", "O3 | -1.35 -2.23 1.58 | -0.02 -0.04 0.01 | 0.02 0.00 | -1.63 -1.67", "O4 | -1.94 -0.82 -0.65 | -0.02 0.00 0.01 | 0.00 0.00 | -1.64 -1.65", "O5 | 0.46 -2.09 -0.66 | 0.00 -0.03 0.02 | 0.01 0.00 | -1.66 -1.67", "O6 | 1.12 2.05 1.60 | 0.01 0.02 0.02 | 0.01 0.00 | -1.73 -1.73", "O7 | -1.07 3.34 1.56 | 0.01 0.00 -0.02 | 0.00 0.00 | -1.72 -1.72"]}, "curves_in_HSE06": {"columns": "x | Q in u½Å | the cell's energy in eV above its own minimum, of C_O–Hf_Al(0) | of C_O–Hf_Al(-1). Brackets mark a point that the curve leaves out, as one charge's electrons are changing their state there or before it, and a dash one that wasn't obtained.", "points": ["-1.82 | -2.26 | 2.603 | 6.093", "-1.34 | -1.66 | 1.402 | 4.209", "-0.88 | -1.09 | 0.602 | 2.725", "-0.43 | -0.53 | 0.141 | 1.575", "0.00 | 0.00 | 0.000 | 0.777", "0.25 | 0.31 | 0.048 | 0.438", "0.50 | 0.62 | 0.192 | 0.195", "0.75 | 0.93 | 0.432 | 0.049", "1.00 | 1.24 | 0.767 | 0.000", "1.42 | 1.77 | 1.550 | 0.141", "1.87 | 2.33 | 2.675 | 0.603", "2.33 | 2.90 | 4.115 | 1.403", "2.81 | 3.49 | 5.927 | 2.603"]}, "host_crystal": {"primitive_cell_Å": ["-4.7596 0.0000 0.0000", "2.3798 -4.1219 0.0000", "-2.3798 1.3740 4.3321"], "supercell_matrix": [[-2, -3, -1], [0, 2, -1], [3, 0, -1]], "nearest_image_Å": 12.7, "means_over_directions_in_r²SCAN": {"optical_permittivity": 3.1, "static_permittivity": 10.1, "mean_longitudinal_optical_phonon_meV": 108}, "masses_of_one_band_and_valley_in_HSE06": {"electron": {"density_of_states": 0.38, "harmonic_mean": 0.38}, "hole": {"density_of_states": 2.1, "harmonic_mean": 0.9}}}, "run_times": ["HSE06 relaxation and search for lower electronic states in our DFT code, 3 runs (190 atoms): 22 to 38 s each on one H100.", "HSE06 in our DFT code: both charges' relaxations, the points of both curves, and the searches for lower electronic states (190 atoms): 188 s on one H100.", "HSE06 relaxation of the perfect supercell, and band edges in the primitive cell, in our DFT code (190 atoms): 22 s on one H200.", "HSE06 electron–phonon couplings with the band edges in our DFT code (190 atoms): 104 s on one H100.", "DD-r²SCAN in our DFT code: both charges' relaxations, the points of both curves, and the searches for lower electronic states (190 atoms): 235 s on one H100.", "DD-r²SCAN relaxation of the perfect supercell, and band edges in the primitive cell, in our DFT code (190 atoms): 14 s on one H200.", "HISS in our DFT code: both charges' relaxations, the points of both curves, and the searches for lower electronic states (190 atoms): 244 s on one H100.", "HISS relaxation of the perfect supercell, and band edges in the primitive cell, in our DFT code (190 atoms): 28 s on one H200.", "r²SCAN in our DFT code: both charges' relaxations, the points of both curves, and the searches for lower electronic states (190 atoms): 792 s on 32 vCPUs (AMD EPYC 9755).", "r²SCAN relaxation of the perfect supercell, and band edges in the primitive cell, in our DFT code (190 atoms): 12 s on 32 vCPUs (AMD EPYC)."]}